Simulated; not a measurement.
{"formula": "Y2AgAuO4", "space_group": "P-6m2", "property": "shifts of the vibrations at Γ with pressure", "method": {"name": "harmonic modes at Γ, from force constants by perturbation theory in r²SCAN, in cells with 2% less and more volume, with the shape and atoms relaxed", "program": "The DFT code, with our own scripts for the modes and their slopes", "known_error": "In our tests on 14 insulators without moments, half of 62 measured slopes, all under 10 cm⁻¹ per GPa, were met within 0.4, and nine in ten within 1.1."}, "notes": ["A Grüneisen parameter is −d ln ν/d ln V, and a slope is that times the frequency over the bulk modulus, both at zero pressure and 0 K.", "Under 50 cm⁻¹ neither a Grüneisen parameter nor a slope counts as a value, since a small error in the forces can change them much.", "In our tests, two codes' Grüneisen parameters differed by up to 0.15 for lines above 170 cm⁻¹, and mostly by up to 0.4 for those from 90 to 150, and none under 90 was compared. For a line near 90 cm⁻¹ that pressure softens fast, they were −5.9 and −4.4.", "Polar modes are taken at their transverse frequencies.", "The values leave out spin–orbit coupling.", "The remaining notes are on the crystal's structure and ground state.", "r²SCAN puts Cu's and Ag's filled d levels too high, so such a compound's gap is typically 0.8 to 1.5 eV too narrow, and can close.", "With spin–orbit coupling a gap in r²SCAN is usually too narrow, so it needn't be nearer the real one than the gap without."], "structure": {"cell": {"a": 3.529, "c": 12.233}, "sites": [["Ag", "1a", 0, 0, 0], ["Y", "2h", "1/3", "2/3", 0.2528], ["Au", "1f", "2/3", "1/3", 0.5], ["O", "2g", 0, 0, 0.1682], ["O", "2i", "2/3", "1/3", 0.3348]], "relaxed_in": "r²SCAN", "starting_structure": "a calculated one from the Open Quantum Materials Database"}, "values": {"highest_mode_slope_cm-1_per_GPa": 6.5, "highest_mode_gruneisen_parameter": 1.13, "least_gruneisen_parameter_of_modes_from_50_cm-1": -0.5, "modes": [{"frequency_cm-1": 28, "symmetry": "E″", "allowed_in": "Raman", "gruneisen_parameter": null, "slope_cm-1_per_GPa": null, "kinetic_energy_and_motion": "Y 74%, O 26%"}, {"frequency_cm-1": 67, "symmetry": "E′", "allowed_in": "Raman and infrared", "gruneisen_parameter": -0.5, "slope_cm-1_per_GPa": -0.3, "kinetic_energy_and_motion": "Ag 59%, Au 40%"}, {"frequency_cm-1": 93, "symmetry": "E′", "allowed_in": "Raman and infrared", "gruneisen_parameter": -0.2, "slope_cm-1_per_GPa": -0.1, "kinetic_energy_and_motion": "Y 49%, Au 23%, Ag 21%"}, {"frequency_cm-1": 142, "symmetry": "A2″", "allowed_in": "infrared", "gruneisen_parameter": 1.2, "slope_cm-1_per_GPa": 1.5, "kinetic_energy_and_motion": "Au 50%, Ag 38%"}, {"frequency_cm-1": 179, "symmetry": "A1′", "allowed_in": "Raman", "gruneisen_parameter": 1.23, "slope_cm-1_per_GPa": 1.9, "kinetic_energy_and_motion": "Y 93%"}, {"frequency_cm-1": 215, "symmetry": "A2″", "allowed_in": "infrared", "gruneisen_parameter": 1.1, "slope_cm-1_per_GPa": 2.0, "kinetic_energy_and_motion": "Y 60%, Ag 32%"}, {"frequency_cm-1": 302, "symmetry": "E″", "allowed_in": "Raman", "gruneisen_parameter": 2.37, "slope_cm-1_per_GPa": 6.1, "kinetic_energy_and_motion": "O 75%, Y 25%"}, {"frequency_cm-1": 325, "symmetry": "E′", "allowed_in": "Raman and infrared", "gruneisen_parameter": 2.02, "slope_cm-1_per_GPa": 5.6, "kinetic_energy_and_motion": "O 81%, Y 18%"}, {"frequency_cm-1": 374, "symmetry": "E″", "allowed_in": "Raman", "gruneisen_parameter": 1.39, "slope_cm-1_per_GPa": 4.5, "kinetic_energy_and_motion": "O 100%"}, {"frequency_cm-1": 396, "symmetry": "E′", "allowed_in": "Raman and infrared", "gruneisen_parameter": 1.25, "slope_cm-1_per_GPa": 4.2, "kinetic_energy_and_motion": "O 99%"}, {"frequency_cm-1": 519, "symmetry": "A2″", "allowed_in": "infrared", "gruneisen_parameter": 1.6, "slope_cm-1_per_GPa": 7.1, "kinetic_energy_and_motion": "O 87%; stretches Ag–O"}, {"frequency_cm-1": 606, "symmetry": "A1′", "allowed_in": "Raman", "gruneisen_parameter": 1.31, "slope_cm-1_per_GPa": 6.8, "kinetic_energy_and_motion": "O 95%; stretches Ag–O"}, {"frequency_cm-1": 656, "symmetry": "A1′", "allowed_in": "Raman", "gruneisen_parameter": 1.07, "slope_cm-1_per_GPa": 6.0, "kinetic_energy_and_motion": "O 98%; stretches Au–O"}, {"frequency_cm-1": 668, "symmetry": "A2″", "allowed_in": "infrared", "gruneisen_parameter": 1.13, "slope_cm-1_per_GPa": 6.5, "kinetic_energy_and_motion": "O 93%; stretches Au–O and Ag–O"}], "bulk_modulus_GPa": 117, "percent_change_of_axes_for_1_percent_of_volume": {"a": 0.42, "c": 0.15}}, "ground_state": {"method": "r²SCAN", "program": "dft", "energy_above_hull_meV_per_atom": 51, "magnetic_order": "none"}, "notes_on_the_results": {"notes": ["A separate calculation of its harmonic spectrum, by frozen waves, found no imaginary mode at its own wavevectors."]}, "run_times": {"this_property": ["r²SCAN relaxation in a fixed cell, 5 runs (8 atoms, 363 k-points): from 14 s (1 step) to 19 s (3 steps) on 4 vCPUs (AMD EPYC), summing to 80 s.", "r²SCAN DFPT Γ-point phonons with their ground state, 3 runs (8 atoms, 98 k-points): 20 to 21 s each on 4 vCPUs (AMD EPYC), summing to 62 s.", "Together these used 9.5 vCPU-minutes."]}}